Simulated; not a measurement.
{"formula": "YPd5Sn", "space_group": "P4/mmm", "property": "electric field gradients and quadrupole couplings", "method": {"name": "r²SCAN", "program": "our DFT code", "known_error": "In our tests on 74 crystals, 83 quadrupole couplings of various elements lay typically 10% from the measured ones, and within 25% four times in five, though small ones can be far off."}, "notes": ["The gradients are for atoms at rest. Vzz is the tensor's principal value of largest size. A coupling is the size of eQVzz/h, for the isotope's tabulated quadrupole moment Q (Stone, IAEA, INDC(NDS)-0833, 2021). A site's number counts its element's sites in the structure's order.", "Spin–orbit coupling is left out, which can move the gradients at and beside Sn. In our tests it moved some heavy elements' by next to nothing, and Bi's in Bi₂Se₃ by over half."], "caution": "Some of these results are doubtful; see the notes after them.", "structure": {"cell": {"a": 4.106, "c": 7.466}, "sites": [["Y", "1a", 0, 0, 0], ["Pd", "1c", 0.5, 0.5, 0], ["Pd", "4i", 0, 0.5, 0.275], ["Sn", "1d", 0.5, 0.5, 0.5]], "relaxed_in": "r²SCAN", "starting_structure": "a calculated one from the Alexandria database"}, "values": {"sites": {"Y": {"Vzz_1e21_V_per_m2": -1.19, "asymmetry": 0.0}, "Pd1": {"Vzz_1e21_V_per_m2": -11.4, "asymmetry": 0.0, "Vzz_axis": "along c", "isotope": "105Pd", "quadrupole_coupling_size_MHz": 182, "highest_NQR_line_MHz": 54.7}, "Pd2": {"Vzz_1e21_V_per_m2": -5.24, "asymmetry": 0.69, "Vzz_axis": "at right angles to c", "isotope": "105Pd", "quadrupole_coupling_size_MHz": 83.6, "highest_NQR_line_MHz": 23.3}, "Sn": {"Vzz_1e21_V_per_m2": -3.5, "asymmetry": 0.0}}}, "ground_state": {"method": "r²SCAN", "program": "our DFT code", "energy_above_hull_meV_per_atom": 17, "magnetic_order": "none"}, "notes_on_the_results": {"notes": ["By Löwdin's projections, Pd1's d orbitals hold 9.38 electrons, and dxy + dx²−y² − (dxz + dyz)/2 − dz² is −0.03, with z along the axis of Vzz; Pd2's d orbitals hold 9.38 electrons, and dxy + dx²−y² − (dxz + dyz)/2 − dz² is +0.06, with z along the axis of Vzz. These counts move charge from anions to cations, so they compare only between sites with like neighbours, and to about 0.03 electron. A positive imbalance makes Vzz more positive, but uneven p orbitals, which aren't counted, often outweigh it.", "The gradient at Pd1 and Pd2 is what is left of large parts that cancel. In our repeats of gradients over 0.3 × 10²¹ V/m² that passed our other checks, our DFT code's and VASP's sizes differed by over a quarter at 3 of 36 sites of Pd and 12 of 55 of Pt.", "At Y and Sn, a coarser mesh of k-points may change the gradient by up to a quarter, or by 0.04 × 10²¹ V/m² where it is small."]}, "run_times": {"this_property": ["Our DFT code, r²SCAN single point with electric field gradients (7 atoms, 3,150 k-points): 13 s on 16 vCPUs (AMD EPYC).", "Our DFT code, r²SCAN single point with electric field gradients (7 atoms, 1,452 k-points): 23 s on 4 vCPUs (AMD EPYC).", "Our DFT code, r²SCAN single point (7 atoms, 720 k-points): 18 s on 4 vCPUs (AMD EPYC).", "Together these used 6.2 vCPU-minutes."]}}